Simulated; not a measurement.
{"formula": "NaDySe2", "space_group": "R-3m", "property": "point defect", "of": {"defect": "Na vacancy"}, "method": {"name": "r²SCAN+rVV10 supercell at one k-point, searched from several starting structures in PBEsol, corrected for its size, and set against HSE06's band edges", "program": "VASP 6.6.1, with our DFT code for the band edges and the permittivity, and pydefect 0.10.1 for the correction"}, "notes": ["Charges from +1 to −1 were calculated, in a supercell of 48 atoms whose images lie 11.0 Å apart. There, at one mean-value k-point, away from Γ, VASP relaxed eight defect structures with PBEsol, and then, with r²SCAN+rVV10, the best at each charge that the defect held. A relaxation stops, often at its first step in the second functional, once it is predicted to gain under 4 meV more in the first or 8 meV in the second, and that gain is counted. One that runs out of steps may have up to 50 meV left. The size correction (after Kumagai and Oba) uses a static permittivity of 8.8 to 15.2 by axis.", "The remaining notes are on the crystal's structure and ground state.", "Dy is calculated as trivalent, with its 4f electrons held in the core, so their moment and levels are left out. Its PAW file is pslibrary's, regenerated with an added f projector that was set by agreement with VASP.", "The gap in r²SCAN+rVV10 is usually too narrow, but the 4f levels that are left out, above all Pr's and Tb's, can really lie inside a wide gap, and make the real one narrower still."], "caution": "Some of these results are doubtful; see the notes after them.", "structure": {"cell": {"a": 4.103, "c": 20.584}, "sites": [["Na", "3a", 0, 0, 0], ["Dy", "3b", 0, 0, 0.5], ["Se", "6c", 0, 0, 0.2442]], "relaxed_in": "r²SCAN+rVV10", "starting_structure": "a calculated one from the Materials Project"}, "values": {"host_band_gap_eV": 2.62, "stable_charges": [0, -1], "further_charges_may_be_stable": true, "transition_levels": [{"charges": "0/-1", "above_valence_band_eV": 0.06, "below_conduction_band_eV": 2.56, "kind": "shallow acceptor"}], "formation_energy_with_fermi_level_at_valence_band_top_eV": {"+1": 1.78, "0": 1.48, "-1": 1.53}, "formation_energy_with_fermi_level_in_mid_gap_eV": 0.23, "growth_for_these_energies": {"favours_the_defect": "most", "chemical_potentials_from_elements_at_0_K_eV": {"Na": -2.38}, "in_equilibrium_with": ["elemental Se", "solid Dy₈Se₁₅ (structure by analogy)"]}, "opposite_growth": {"chemical_potentials_from_elements_at_0_K_eV": {"Na": 0.0}, "in_equilibrium_with": ["elemental Na"], "adds_to_formation_energy_eV": 2.38}}, "ground_state": {"method": "r²SCAN+rVV10", "program": "our DFT code", "energy_above_hull_meV_per_atom": 0, "magnetic_order_without_4f_moments": "none"}, "notes_on_the_results": {"notes": ["Aligned by the mean electrostatic potential, HSE06's valence-band top lies 0.27 eV below r²SCAN+rVV10's, and its conduction-band bottom 0.16 eV above r²SCAN+rVV10's, whose gap is 2.19 eV with the supercell's settings. The 4f electrons of Dy are held in the core, so any band edge, level or trapping that they would bring is left out. Unless it is said below, a deep level stays put while those edges move, so its depth changes by that edge's shift.", "The level (0/−1) is shallow: no deeper state of its hole was found by a search that began in PBEsol, and a hydrogen-like model with a calculated band mass of 0.68 free-electron masses binds it by roughly 0.058 eV. No positive state was found to be stable in the gap (though the crossing (+1/−1) lies only 0.12 eV inside the valence band).", "At a charge of −1, its 6 nearest Se (at first 3.00 Å away) move about 0.05 Å outwards.", "At a charge of +1 it or the atoms near it can rearrange, but the best such structure that was found misses being stable by 0.30 eV where it comes nearest: its 6 nearest Se (at first 3.00 Å away) move by up to 0.1 Å outwards and 0.8 Å inwards, and two Se have formed a bond of 2.42 Å.", "With the Fermi level at the valence-band top, Dy on Na's site and a distant vacancy of Dy together cost 0.8 eV less, so there this vacancy may turn into such a pair.", "With the Fermi level less than 1.08 eV below the conduction-band bottom its energy is below zero, so it would form until it had pushed the Fermi level back.", "HSE06 often makes so wide a gap too narrow, by a few tenths of an eV or, in the widest, by over 2 eV, so levels may lie further from one edge or both than is given, and one just inside the true gap may be missed. The edges' error also passes into the formation energies of charged states, and of those with a shallow or localised carrier."], "on_the_method": {"known_error": "This sort of defect wasn't checked systematically, but donors' levels deeper than 0.1 eV were 0.4 eV from measured ones on average, and anion vacancies' 0.6 eV; formation energies were 0.5 eV off for Schottky and Frenkel pairs, nearly all in halides, and a like calculation of neutral oxygen vacancies was 0.8 eV off."}}, "run_times": {"this_property": ["Our DFT code, r²SCAN single point, 2 runs (4 atoms): 6 s (108 k-points) and 8 s (400 k-points) on 4 vCPUs (AMD EPYC).", "Our DFT code, r²SCAN single point with band energies, 3 runs (4 atoms): from 6 s (108 k-points, bands at 8 k-points) to 7 s (196 k-points, bands at 4 k-points) on 4 vCPUs (AMD EPYC), summing to 20 s.", "Our DFT code, HSE06 single point (4 atoms, 108 k-points): 13 s on 16 vCPUs (AMD EPYC).", "Our DFT code, r²SCAN DFPT Γ-point phonons, permittivity and Born charges with their ground state (4 atoms, 108 k-points, 864-point k-mesh for the field's response in a reduced basis, 1,176-point k-mesh for the sum of the electric susceptibility): 4.5 min on 4 vCPUs (AMD EPYC).", "pydefect, finite-size charge corrections, 11 runs: 2 to 4 s each on 4 vCPUs (AMD EPYC), summing to 32 s.", "Its runs, timed or not, include those on the perfect crystal, and any on an element, but not those behind its hull of competing phases."]}}